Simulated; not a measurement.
{"formula": "BaAgCoF6", "space_group": "P1", "property": "refractive index and optical absorption", "method": {"name": "r²SCAN+U by independent particles, moved to HSE06's gap, without excitons, local fields, phonons or spin–orbit coupling", "program": "dft", "known_error": "We have no test on magnets, and in our tests on 54 other crystals with direct gaps over 1.2 eV, it missed the refractive index measured below the gap by 3% on average."}, "notes": ["In a magnet one shift for all transitions is crude, and those within an ion's own shell, which colour many such crystals, are missing.", "The onsets share the error of HSE06's gap. In our tests on 44 magnetic insulators of 3d metals, HSE06 missed the measured gap, mostly an edge of absorption, by 0.7 eV on average, and was usually too wide.", "The remaining notes are on the crystal's structure and ground state.", "In our tests on five chlorides and bromides, the gap in r²SCAN with a U was up to 1.5 eV too narrow. We have tested no fluoride, whose gap may be several eV too narrow.", "r²SCAN+U can choose the wrong magnetic order, or give one to a crystal that really has none.", "With a U, an order of the d orbitals can distort a crystal far more than it really does."], "caution": "The crystal's structure or ground state is in some doubt; see the notes after the results.", "structure": {"cell": {"a": 4.513, "b": 5.594, "c": 5.594, "alpha": 61.21, "beta": 89.8, "gamma": 89.51}, "sites": [["Ag", "1a", 0, 0, 0], ["Ba", "1a", 0.53, 0.6694, 0.6748], ["Co", "1a", 0.2258, 0.3326, 0.3377], ["F", "1a", 0.0101, 0.9944, 0.545], ["F", "1a", 0.0118, 0.4475, 0.9959], ["F", "1a", 0.4558, 0.6684, 0.1509], ["F", "1a", 0.4593, 0.1963, 0.6709], ["F", "1a", 0.4742, 0.1533, 0.2071], ["F", "1a", 0.9977, 0.5378, 0.4512]], "relaxed_in": "r²SCAN+U (U = 2.3 eV on Co)", "starting_structure": "a calculated one from the Alexandria database"}, "values": {"refractive_index_at_long_wavelengths": 1.66, "electronic_permittivity": 2.76, "refractive_index_at_589_nm": 1.69, "refractive_index_at_589_nm_by_polarisation": {"at 26° from a": 1.65, "at 48° from c": 1.68, "at 32° from b": 1.73}, "birefringence_at_long_wavelengths": 0.068, "birefringence_at_589_nm": 0.08, "abbe_number": 28, "onset_of_direct_absorption_at_1_per_μm_eV": 3.38, "onset_above_band_gap_eV": 0.03, "onset_of_direct_absorption_at_10_per_μm_eV": 5.29, "direct_absorption_at_589_nm_per_μm": 0, "efficiency_of_an_ideal_solar_cell_0.5_μm_thick_by_direct_absorption_percent": 1.8}, "ground_state": {"method": "r²SCAN+U", "program": "dft", "energy_above_hull_meV_per_atom": 20, "magnetic_order": "antiferromagnetic"}, "notes_on_the_results": {"notes": ["Every transition is moved up by 1.65 eV, which makes the least direct gap 3.36 eV, as in HSE06. That is also its band gap, to within 0.02 eV.", "The transition across r²SCAN+U's least direct gap is forbidden or nearly so: its Kane energy 2|p|²/m is under 0.01 eV. No transition at that point up to 3.0 eV higher has a mean Kane energy of 1 eV.", "Some polarisation reaches 1 per μm at 3.36 eV, and at 3.46 eV all of them do, a spread of 0.10 eV. The first polarisation lies at 27° from b and the last nearly perpendicular to the bc plane, 78° apart.", "Up to 10 eV, the mean ε₂, smoothed by 0.1 eV, has 5 peaks, of which the lowest in energy and the most prominent are 0.61 at 3.7 eV, 0.56 at 4.5 eV, 1.1 at 6.1 eV and 1.9 at 8.0 eV.", "The remaining notes are on the crystal's structure and ground state.", "The crystal's relaxation began in space group P312 with 9 atoms in the primitive cell, and didn't keep that symmetry.", "Against the structure on which the magnetic orders were first compared, the lowest one's relaxation strains the crystal by up to 1.3% and shifts atoms by up to 0.84 Å."]}, "run_times": {"this_property": ["HSE06 single point with band energies (18 atoms, 32 k-points, bands at 5 k-points, spin-polarised): 67 s on 16 vCPUs (AMD EPYC).", "r²SCAN+U single point with independent-particle optics (18 atoms, 160 k-points, 162 bands, k·p interpolation between the k-points, spin-polarised): 2.9 min on 16 vCPUs (AMD EPYC).", "r²SCAN+U single point with independent-particle optics (18 atoms, 160 k-points, 1 k-point for the optics, 46 empty bands, spin-polarised): 2.5 min on 16 vCPUs (AMD EPYC).", "Together these used 1.7 vCPU-hours."]}}